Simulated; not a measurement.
{"formula": "MgAl3", "space_group": "Pm-3m", "property": "plasma frequency and Fermi velocity", "method": {"name": "r²SCAN", "program": "The DFT code and BoltzTraP2 26.3.1", "known_error": "In our tests on 28 metals, its plasma frequencies missed the measured ones by 13% in the median and were mostly too high, most of all in the magnets Fe and FeSn, at 1.7 and 2.6 times the measured."}, "notes": ["BoltzTraP2 interpolated the bands from 140 irreducible k-points. The sums over the Fermi surface are at 300 K, without spin–orbit coupling. The plasma frequency is Drude's, unscreened. All electrons are taken to have one mean free path λ, which isn't calculated. Correlations that make electrons heavier are left out."], "structure": {"cell": {"a": 4.104}, "sites": [["Mg", "1a", 0, 0, 0], ["Al", "3c", 0, 0.5, 0.5]], "relaxed_in": "r²SCAN", "starting_structure": "a calculated one from the Open Quantum Materials Database"}, "values": {"plasma_frequency_eV": 9.84, "rms_fermi_velocity_1e5_m_per_s": 13.7, "resistivity_times_mean_free_path_1e-16_ohm_m2": 7.22}, "ground_state": {"method": "r²SCAN", "program": "dft", "energy_above_hull_meV_per_atom": 18, "magnetic_order": "none"}, "notes_on_the_results": {"notes": ["On their own k-mesh, these sums have 0.34 states per eV and atom at the Fermi level."]}, "run_times": {"this_property": ["r²SCAN single point with band energies, 3 runs (4 atoms, 686 k-points): from 5 s (bands at 56 k-points) to 6 s (bands at 320 k-points) on 4 vCPUs (AMD EPYC), summing to 17 s.", "BoltzTraP2, band interpolation and Boltzmann transport, 2 runs (4 atoms, 4 bands): 10 s (56 irreducible k-points) and 10 s (140 irreducible k-points) on 4 vCPUs (AMD EPYC).", "Together these used 2.5 vCPU-minutes."]}}